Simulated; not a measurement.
{"formula": "CrPoCl", "space_group": "Pmmn", "property": "band gap", "method": {"name": "HSE06, without phonons or spin–orbit coupling", "program": "dft", "known_error": "In our tests HSE06 left no gap in two magnets that are measured to have one of about 1 eV or more."}, "notes": ["The calculation keeps the crystal's symmetry, so it could miss a gap that needs orbitals or charges to order, or atoms to pair.", "The remaining notes are on the crystal's structure and ground state.", "Nearly all the compounds of Po from which the hull is built are copies of like elements' compounds, so a missing competing phase is likelier than usual.", "A non-collinear magnetic order, of which none was calculated, may be lower.", "Without a U, r²SCAN+rVV10 can turn an insulating oxide or halide with moments into a metal.", "r²SCAN+rVV10 can give a metal moments that are too large, or that the real one lacks, and can choose the wrong order.", "r²SCAN's large moments on Cr made several metals' volumes over 5% too large in our tests."], "caution": "The crystal's structure or ground state is in some doubt; see the notes after the results.", "values": {"band_gap_eV": 0.0}, "structure": {"origin_choice": 2, "cell": {"a": 3.519, "b": 5.817, "c": 7.578}, "sites": [["Cr", "2a", 0.25, 0.25, 0.1668], ["Po", "2b", 0.25, 0.75, 0.1269], ["Cl", "2b", 0.25, 0.75, 0.6237]], "relaxed_in": "r²SCAN+rVV10", "starting_structure": "a guess, made by putting other elements into a structure that a learned potential had relaxed, and scaling its cell"}, "ground_state": {"method": "r²SCAN+rVV10", "program": "dft", "energy_above_hull_meV_per_atom": 37, "band_gap_eV": 0.0, "band_gap_with_spin_orbit_eV": 0.0, "magnetic_order": "antiferromagnetic"}, "notes_on_the_results": {"notes": ["The remaining notes are on the crystal's structure and ground state.", "Another structure of this formula, one built by analogy with a form of CrTeCl, in space group P3m1, lies 24 meV per atom below the crystal.", "In its magnetic order, a distortion shifts atoms by up to 0.04 Å, which is averaged out in the structure that is given."]}, "run_times": {"this_property": ["HSE06 single point with band energies, 2 runs (24 atoms, 30 k-points, bands at 9 k-points, spin-polarised): 4.2 to 4.3 min each on 32 vCPUs (Intel Xeon).", "PBEsol+U single point, 2 runs (24 atoms, 4 k-points, spin-polarised): 28 to 30 s each on 4 vCPUs (Intel Xeon).", "PBEsol+U search for the lowest filling of the orbitals (24 atoms, 4 k-points, spin-polarised, light settings): 3.4 min on 4 vCPUs (Intel Xeon).", "Together these used 4.8 vCPU-hours."]}}